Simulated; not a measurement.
{"formula": "Ga4SbAs3", "space_group": "P-43m", "property": "point defect", "of": {"defect": "Sb vacancy"}, "method": {"name": "HSE06 supercell at one k-point, with the atoms relaxed from where r²SCAN+rVV10 left them after a search in PBEsol, and corrected for its size, with r²SCAN+rVV10's changes of energy in a larger supercell of 96 atoms", "program": "VASP 6.6.1, with our DFT code for the band gap and the permittivities, our DFT code for the step to the valence-band top and the gap's change on relaxing, and pydefect 0.10.1 for the correction", "known_error": "Seven anion vacancies' levels were 0.5 eV from measured ones on average; those tests had no larger supercell and no relaxation in the hybrid. Any check of this hybrid's levels against measurement, here or in the notes, used r²SCAN's step from the supercell's highest filled level to the valence-band top. None was repeated with the hybrid's own step, which is used here. That step is calculated in our DFT code, and is taken to be the same in VASP."}, "notes": ["Charges from +3 to −3 were calculated, in a supercell of 48 atoms whose images lie 10.0 Å apart. There, at one mean-value k-point, away from Γ, VASP relaxed 19 defect structures with PBEsol, and then, with r²SCAN+rVV10, the best at each charge that the defect held. A relaxation stops, often at its first step in the second functional, once it is predicted to gain under 4 meV more in the first or 8 meV in the second, and that gain is counted. One that runs out of steps may have up to 50 meV left. The size correction (after Kumagai and Oba) uses a static permittivity of 13.4, from our DFT code's perturbation theory with r²SCAN. That functional gives this crystal a direct gap of only 0.49 eV, so the permittivity is a rough one, from a coarse k-mesh that avoids the points of high symmetry.", "The remaining notes are on the crystal's structure and ground state.", "With spin–orbit coupling a gap in r²SCAN+rVV10 is usually too narrow, so it needn't be nearer the real one than the gap without."], "caution": "Some of these results are doubtful; see the notes after them.", "structure": {"cell": {"a": 5.764}, "sites": [["Ga", "4e", 0.2584, 0.2584, 0.2584], ["Sb", "1a", 0, 0, 0], ["As", "3c", 0, 0.5, 0.5]], "relaxed_in": "r²SCAN+rVV10", "starting_structure": "an ordered model of a disordered alloy, made by putting other elements into a structure from the Materials Project or the Crystallography Open Database and relaxing it with the learned potential PET-OMat"}, "values": {"host_band_gap_eV": 0.86, "stable_charges": [1, -1], "further_charges_may_be_stable": true, "transition_levels": [{"charges": "+1/-1", "above_valence_band_eV": null, "below_conduction_band_eV": null}]}, "ground_state": {"method": "r²SCAN+rVV10", "program": "our DFT code", "energy_above_hull_meV_per_atom": 29, "magnetic_order": "none"}, "notes_on_the_results": {"notes": ["VASP then relaxed the perfect cell and seven of the defect's structures in HSE06, on the same lattice but without dispersion forces. The perfect cell's atoms moved by up to 0.01 Å, which gained 0.00 eV, and the defect's structures were given the same moves beforehand. The valence-band top is the perfect cell's highest level, moved by HSE06's own step from its k-point to the true top. The gap of 0.86 eV is HSE06's by our DFT code on r²SCAN's structure, plus the 0.03 eV by which relaxing widened it in the crystal's own cell. These values leave out spin–orbit coupling, which narrows the ground state's gap by 0.14 eV. The step from the perfect cell's highest filled level to the valence-band top is 0.74 eV, by two HSE06 runs in our DFT code: the relaxed perfect supercell at its one k-point, and the crystal's own cell on a k-mesh, with its atoms given that part of the supercell's moves which keeps the crystal's symmetry. Having only one k-point shifts that level, usually downwards through the exact exchange, and counting the step from it cancels that error.", "With r²SCAN+rVV10, VASP also relaxed the states that are stable or nearly so in a larger supercell, of 96 atoms whose images lie 14.1 Å apart, and corrected them likewise. That changed their energies by −0.16 eV at +1, −0.24 eV at 0 and −0.10 eV at −1. HSE06 wasn't run in that cell, and its energies at those charges are given the same changes.", "As the Fermi level rises through the gap, the defect's charge goes from +1 to −1.", "At a charge of +1, its 4 nearest Ga (at first 2.57 Å away) move by up to 0.3 Å outwards and 0.6 Å inwards. At a charge of −1, its 4 nearest Ga (at first 2.57 Å away) move about 0.5 Å inwards.", "At a charge of +3 it can rearrange, but the best such structure that was found misses being stable by 0.41 eV where it comes nearest: its 4 nearest Ga (at first 2.57 Å away) move about 0.4 Å outwards.", "The defect's own relaxation in HSE06 gained 0.01 eV at +3, 0.01 eV at +2, 0.01 eV at +1, 0.03 eV at 0, 0.01 eV at −1, 0.01 eV at −2 and 0.01 eV at −3.", "The study in r²SCAN has these doubts, which the hybrid hasn't tested. With the Fermi level at the conduction-band bottom, As on Sb's site and a distant vacancy of As together cost 0.8 eV less, so there this vacancy may turn into such a pair.", "Separate calculations, on this crystal or similar ones, suggest that, at a charge of +3, +2, +1, 0, −1, −2 or −3, the vacancy may have a lower structure than this search found, in which an atom of another element has left its own site for the empty one. So the values that this is estimated to change most aren't given, and others may be off by some tenths of an eV. The other values and notes are for the structures that were found, which may persist behind a barrier that wasn't calculated.", "The remaining notes are on the crystal's structure and ground state.", "In r²SCAN+rVV10, a gap as narrow as this crystal's is often half the real one, or less."]}, "run_times": {"this_property": ["Our DFT code, r²SCAN single point, 2 runs (8 atoms): 6 s (54 k-points) and 8 s (256 k-points) on 4 vCPUs (AMD EPYC).", "Our DFT code, r²SCAN single point with band energies, 3 runs (8 atoms): from 4 s (5×5×5 k-mesh, bands at 4 k-points) to 14 s (128 k-points, bands at 48 k-points) on 4 vCPUs (AMD EPYC), summing to 25 s.", "Our DFT code, HSE06 single point with band energies (8 atoms, 5×5×5 k-mesh, bands at 1 k-point): 26 s on 16 vCPUs (AMD EPYC).", "Our DFT code, r²SCAN DFPT permittivity and Born charges with their ground state (8 atoms, 54 k-points): 3.7 min on 4 vCPUs (Intel Xeon Platinum 8259CL).", "Our DFT code, r²SCAN DFPT Γ-point phonons with their ground state (8 atoms, 54 k-points): 6.3 min on 4 vCPUs (AMD EPYC 9R45).", "pydefect, finite-size charge corrections, 32 runs: 2 to 3 s each on 4 vCPUs, summing to 70 s.", "Our DFT code, HSE06 single point of the perfect supercell for the step to the valence-band top (48 atoms, 1 k-point): 29 s on 16 vCPUs (Intel Xeon).", "Our DFT code, HSE06 single point with band edges, on the relaxed atoms, for the step to the valence-band top (8 atoms, 125 k-points): 22 s on 16 vCPUs (Intel Xeon).", "Our DFT code, HSE06 single point with band edges for the step to the valence-band top (8 atoms, 125 k-points): 10 s on 16 vCPUs (Intel Xeon).", "Its runs, timed or not, include those on the perfect crystal, and the semilocal search for the defect's structures."]}}